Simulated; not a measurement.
{"formula": "Pd8Se2S", "space_group": "C2/m", "property": "relaxed structure and formation energy", "method": {"name": "r²SCAN", "program": "dft", "known_error": "On compounds other than oxides and halides in our tests, it missed measured formation enthalpies by 0.06 eV per atom and volumes by 1.6% on average. Its competing phases and elements may have used any of our builds. Put on one zero, their energies agreed within 0.13 meV per atom in nine of ten, but about one magnetic run in fifty ended in another state."}, "notes": ["A learned potential took the relaxation's first steps, and DFT finished it. No distortion of lower symmetry was looked for, except any that an order of spins or orbitals brings, so the crystal may be unstable against one.", "The hull is built from a list of measured and predicted phases of these elements, in the same method. Most of those were relaxed by a learned potential and then loosely by DFT, which in a few left the potential's cell as it was.", "In our tests the cohesive energies of 22 transition metals missed by 0.4 eV per atom on average, and a compound carries its elements' errors in proportion.", "The states at the Fermi level are averaged over about 0.1 eV.", "A label such as Pd1 counts that element's sites, in the structure's order.", "Our list of phases has no other structure of this formula, so none was compared."], "values": {"formation_energy_eV_per_atom": -0.138, "energy_above_hull_meV_per_atom": 114, "cohesive_energy_eV_per_atom": 3.85, "band_gap_eV": 0.0, "states_at_fermi_level_per_eV_per_atom": 0.5, "unenhanced_sommerfeld_coefficient_mJ_per_K2_per_mol_of_atoms": 1.18, "density_g_per_cm3": 9.97, "volume_Å3_per_atom": 15.76, "magnetic_order": "none", "dimensions_of_bonding": 3, "is_polar": false, "nearest_neighbours_Å": {"Pd–Se": 2.47, "Pd–S": 2.49}, "neighbours": {"Pd1": "1 S at 2.50 Å, 2 Se at 2.58 Å and 7 Pd at 2.77 to 3.20 Å", "Pd2": "3 Se (1 at 2.49 and 2 at 2.85 Å), 1 S at 2.55 Å and 8 Pd at 2.77 to 3.20 Å [PdSe₃S tetrahedron, uneven bonds, angles 94 to 118°]", "Pd3": "3 Se (1 at 2.47 and 2 at 2.80 Å) and 10 Pd at 2.91 to 3.12 Å", "Pd4": "1 Se at 2.49 Å, 2 S at 2.49 Å and 7 Pd at 2.73 to 3.05 Å [1 more Se at 3.33 Å]", "Se": "9 Pd at 2.47 to 2.85 Å", "S": "8 Pd (4 at 2.49, 2 at 2.50 and 2 at 2.55 Å) [distorted SPd₈ cube]"}, "lowest_mixture_of_other_formulas": [{"formula": "Pd3S", "space_group": "Cmcm", "share_of_atoms": 0.364, "formation_energy_eV_per_atom": -0.27, "structure_is_from": "the Materials Project"}, {"formula": "Pd7Se4", "space_group": "P2_12_12", "share_of_atoms": 0.333, "formation_energy_eV_per_atom": -0.302, "structure_is_from": "the Materials Project"}, {"formula": "Pd4Se", "space_group": "P-42_1c", "share_of_atoms": 0.303, "formation_energy_eV_per_atom": -0.174, "structure_is_from": "the Materials Project"}], "energy_above_that_mixture_meV_per_atom": 114}, "structure": {"cell": {"a": 14.191, "b": 4.177, "c": 6.378, "beta": 113.49}, "sites": [["Pd", "4i", 0.0824, 0, 0.4278], ["Pd", "4i", 0.1749, 0, 0.974], ["Pd", "4i", 0.3035, 0, 0.6925], ["Pd", "4i", 0.4641, 0, 0.1692], ["Se", "4i", 0.3321, 0, 0.335], ["S", "2a", 0, 0, 0]], "relaxed_in": "r²SCAN", "before_relaxation": {"source": "a calculated one from the Alexandria database", "space_group": "C2/m", "cell": {"a": 14.291, "b": 4.224, "c": 6.385, "beta": 113.5}, "sites": [["Pd", "4i", 0.084, 0, 0.432], ["Pd", "4i", 0.1732, 0, 0.9688], ["Pd", "4i", 0.3047, 0, 0.6962], ["Pd", "4i", 0.466, 0, 0.1738], ["Se", "4i", 0.331, 0, 0.3331], ["S", "2a", 0, 0, 0]]}}, "notes_on_the_results": {"notes": ["Through its 1 to 3 Se and 0 to 2 S, each Pd shares edges with 2 to 6 Pd, and corners with 16 to 19 Pd (Pd–S/Se–Pd 66 to 180°).", "The formation energy is relative to fcc Pd (ferromagnetic in r²SCAN, unlike the real metal; the moments lower that metal by about 10 meV per Pd atom), trigonal Se and orthorhombic S₈.", "No lower state came from starting with parallel spins."]}, "run_times": {"relaxation_and_ground_state": ["The learned potential PET-MAD, first guess at the structure, which DFT may not use (11 atoms): 12 s on 4 vCPUs (AMD EPYC).", "r²SCAN single point, 2 runs (11 atoms): 19 s (60 k-points, spin-polarised) and 20 s (192 k-points, light settings) on 4 vCPUs (Intel Xeon).", "r²SCAN single point, 3 runs (11 atoms): from 9 s (192 k-points, spin-polarised, light settings) to 27 s (512 k-points) on 16 vCPUs (Intel Xeon), summing to 53 s.", "r²SCAN relaxation (11 atoms, 243 k-points, 8 steps): 16 s on 16 vCPUs (AMD EPYC).", "r²SCAN single point with band energies (11 atoms, 270 k-points, bands at 372 k-points): 35 s on 16 vCPUs (Intel Xeon).", "Together these used 31 vCPU-minutes."]}}